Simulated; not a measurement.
{"formula": "MgPd5Ga", "space_group": "P4/mmm", "property": "Bader charges", "method": {"name": "r²SCAN, with Bader's analysis of the density", "program": "our DFT code", "known_error": "In our tests on over 100 crystals, our DFT code's and VASP's mean charges of an element differed by 0.01 e in the median, and by about 0.3 e at most, in perchlorates, where our DFT code's match a calculation with all the electrons."}, "notes": ["Sites are numbered by element in the order of the structure's list, and are given only where an element's atoms differ by 0.05 e or more.", "A Bader charge is not an oxidation state: in a salt it's usually smaller, and in an alloy it also counts how the atoms share the space.", "Our own script averages the atoms' charges, and gives any maximum of the density on a bond between two like atoms of a non-metal or metalloid to those atoms.", "Electrons between the atoms, as in an electride, count as an atom's unless the density has a maximum there."], "values": {"mean_charges_e": {"Mg": 1.61, "Pd": -0.46, "Ga": 0.66}, "charges_of_unlike_sites_e": {"Pd1": -0.5, "Pd2": -0.44}, "mean_basin_volumes_Å3": {"Mg": 5.5, "Pd": 18.8, "Ga": 11.2}}, "structure": {"cell": {"a": 4.079, "c": 6.643}, "sites": [["Mg", "1a", 0, 0, 0], ["Pd", "1c", 0.5, 0.5, 0], ["Pd", "4i", 0, 0.5, 0.2818], ["Ga", "1d", 0.5, 0.5, 0.5]], "relaxed_in": "r²SCAN", "starting_structure": "a calculated one from the Alexandria database"}, "ground_state": {"method": "r²SCAN", "program": "our DFT code", "energy_above_hull_meV_per_atom": 76, "magnetic_order": "none"}, "run_times": {"this_property": ["Our DFT code, r²SCAN single point with Bader charges (7 atoms, 810 k-points): 20 s on 4 vCPUs (Intel Xeon)."]}}